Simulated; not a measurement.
{"material": "amorphous SiO₂/largely crystalline HfO₂ with an oxide layer of 50% La and 50% Lu", "family": "dipole layers between amorphous silica and largely crystalline hafnia", "design": {"dopant": "La", "codopant": "Lu", "share": 50}, "added_cations_1e14_per_cm2": {"La": 3.63, "Lu": 3.63}, "method": "Learned potentials made this structure. NEP89 quenched the two films, and PET-MAD relaxed them, and then, with every mass set to 25 u, melted the middle of the stack at 5000 K, held it at 3200 K for 4.5 ps, cooled it to 1400 K in 9 ps and then to 100 K, and relaxed it. r²SCAN at 500 eV (PAW, Γ point, dipole correction) then relaxed it for up to 12 steps, towards 0.12 eV/Å. Atoms tagged 0 stayed where the potentials put them, and those tagged 2 moved as one body. The undoped stacks' and crystalline oxides' values were calculated beforehand in the DFT code, with the same PAW files. A threshold shift is the vacuum step of a blank, which is the same stack with a layer of HfO₂, less this stack's.", "check_against_measurements": "This method missed its check: for six elements, differences between mean shifts were 0.32 V off, where 0.25 was allowed and predicting no change gives 0.44. That supports a large change's direction, and not its size. The other quantities are unchecked. No measured shift was compared for Lu.", "limits": "There is no silicon channel, gate metal or fixed charge, and the layer was put at the interface by hand. The potentials have no explicit long-range electrostatics. PET-MAD's energies favour large dipoles more than r²SCAN's do, so it probably exaggerates differences between layers. The slab's free faces can set its gap. The melt's height is fixed by an assumed volume for each oxide, which the added thickness mostly repeats.", "note": "This is one small glass. Its step scatters from glass to glass by 0.6 to 1.2 V, depending on the layer, so only the mean of many is a prediction. A state's shares are as the DFT code divides it among the atoms, and another division would give other shares.", "zero_of_the_shifts": "The blank only adds HfO₂ to HfO₂, which should shift nothing, yet its vacuum step lies 0.26 ± 0.05 V from that of the stack with no layer, for an unknown cause. So the zero of these shifts is unsure by about that much, and those from the blank were mostly more negative than the measured ones.", "threshold_shift_of_all_cells_V": {"mean": -0.413, "standard_error": 0.068, "cells": 128, "mean_from_the_stack_with_no_layer": -0.148}, "r2SCAN": {"vacuum_step_hafnia_less_silica_eV": -0.187, "slab_gap_eV": 3.615, "highest_filled_state_shares": {"O": 0.95, "Si": 0.0, "Hf": 0.05, "La": 0.0, "Lu": 0.0}, "lowest_empty_state_shares": {"O": 0.46, "Si": 0.04, "Hf": 0.07, "La": 0.38, "Lu": 0.06}, "threshold_shift_V": -1.473, "largest_force_left_eV_per_angstrom": 0.088, "dopants": {"La": {"effective_coordination_number": 5.21, "oxygen_bond_angstrom": 2.447, "share_of_its_oxygens_on_Si": 0.47, "share_of_its_oxygens_on_Hf": 0.47}, "Lu": {"effective_coordination_number": 5.1, "oxygen_bond_angstrom": 2.206, "share_of_its_oxygens_on_Si": 0.47, "share_of_its_oxygens_on_Hf": 0.47}}, "Si_O_Si_bridges": 42, "oxygens_on_one_Si": 12, "O_O_bonds": 0}, "structure_from_the_learned_potentials": {"cell_angstrom": [10.5, 10.5, 29.0], "elements": "O O O O O O Si O O O O Si O Si O O O O O O Si Si O O O Si O O Si Si O O Si O O O Si Si O O O Si O Si O Si O O O O O Si Si Si O O Si Si O Si O Si O Si O O O Si O O O Si O Hf Hf O O Hf O Hf Hf O O Hf O O Hf O O O O O Hf Hf Hf O O O O O O Hf O Hf O O O Hf O Hf O Hf Hf Hf O O Hf O O O O O O Hf O O O O O O O O Hf O O O Hf Hf O O Hf Hf O O La O O O O O La O La Lu O O Lu O La O O O Lu Lu", "tags": "01110010100100101010101110010100001011001011010001100111001001001101110112221122112222222111111122212222122211122111112121111222112112212122211111111111111111111111", "positions_angstrom": [[5.513, 0.102, 5.41], [9.704, 1.01, 9.931], [8.094, 7.963, 11.325], [5.977, 7.022, 10.382], [1.048, 9.253, 6.174], [4.401, 6.578, 8.298], [4.289, 3.705, 9.557], [0.268, 1.223, 5.369], [5.802, 1.086, 12.432], [9.171, 1.807, 7.355], [7.974, 6.078, 5.241], [4.804, 2.366, 12.426], [6.774, 4.021, 6.219], [9.333, 6.546, 7.982], [8.153, 0.289, 11.852], [2.059, 8.61, 8.487], [9.723, 6.012, 12.207], [5.366, 3.629, 8.301], [9.508, 6.693, 9.583], [2.837, 3.448, 8.86], [5.106, 7.71, 9.221], [8.251, 4.642, 6.019], [5.517, 3.485, 13.381], [6.055, 9.095, 12.157], [2.322, 5.271, 12.475], [6.03, 10.327, 8.424], [4.247, 4.987, 6.256], [6.372, 0.159, 9.956], [10.263, 1.562, 8.507], [2.555, 8.629, 10.004], [8.074, 7.434, 7.428], [4.642, 2.486, 6.002], [9.298, 1.867, 5.735], [9.106, 3.44, 5.297], [9.294, 2.716, 12.232], [2.879, 0.58, 5.909], [6.596, 0.02, 11.558], [0.719, 5.941, 15.852], [4.71, 0.629, 7.883], [7.489, 8.835, 5.314], [3.446, 1.79, 13.15], [4.408, 0.924, 6.293], [2.326, 7.281, 10.93], [0.916, 9.656, 12.042], [7.22, 0.104, 7.37], [2.592, 5.658, 10.928], [5.75, 8.758, 8.187], [9.016, 5.047, 7.408], [2.831, 7.26, 6.353], [1.558, 2.77, 11.081], [1.902, 9.873, 10.788], [1.318, 0.357, 6.289], [1.547, 7.996, 7.08], [1.448, 3.557, 9.695], [2.192, 6.246, 16.516], [1.359, 5.158, 9.999], [7.268, 7.373, 5.994], [4.265, 6.544, 6.676], [6.555, 6.63, 13.041], [5.257, 3.793, 6.688], [1.049, 0.831, 7.826], [6.594, 7.596, 11.778], [5.643, 7.14, 6.034], [7.098, 10.354, 5.758], [4.7, 2.748, 10.816], [4.138, 8.74, 10.026], [0.276, 7.023, 7.362], [9.395, 1.271, 11.533], [4.015, 5.124, 10.384], [0.219, 3.092, 8.811], [8.124, 0.929, 5.097], [9.441, 7.167, 11.114], [7.58, 6.502, 18.052], [0.457, 1.908, 23.472], [0.458, 7.163, 23.471], [5.71, 3.061, 23.894], [4.343, 8.828, 15.193], [5.557, 5.684, 18.534], [9.211, 8.313, 23.895], [9.208, 9.748, 22.367], [5.528, 0.396, 18.389], [5.787, 1.199, 16.425], [2.202, 8.311, 23.897], [7.457, 7.164, 23.476], [7.457, 0.659, 21.886], [3.956, 0.659, 21.884], [2.207, 4.497, 22.374], [5.708, 8.312, 23.903], [9.208, 5.87, 23.844], [6.791, 9.336, 17.677], [5.635, 4.328, 20.204], [0.572, 0.36, 18.971], [3.516, 7.932, 16.788], [0.446, 2.087, 20.08], [7.245, 2.892, 19.73], [9.047, 9.198, 20.313], [7.461, 3.385, 22.079], [3.957, 5.91, 21.889], [0.46, 5.902, 21.891], [3.669, 1.566, 18.075], [0.459, 3.376, 22.082], [3.957, 7.161, 23.475], [5.704, 0.621, 23.841], [2.206, 9.746, 22.366], [3.937, 4.262, 18.064], [0.457, 8.626, 22.072], [2.21, 5.868, 23.845], [5.709, 4.501, 22.37], [2.277, 9.167, 20.277], [1.896, 5.416, 18.585], [9.203, 3.264, 20.126], [5.707, 9.749, 22.372], [9.211, 4.499, 22.373], [7.576, 8.307, 19.112], [0.247, 7.347, 15.172], [7.557, 1.351, 18.468], [1.534, 1.206, 17.293], [2.379, 4.543, 20.242], [2.205, 3.058, 23.902], [5.499, 1.819, 19.877], [3.958, 3.384, 22.085], [8.156, 3.291, 15.634], [3.526, 6.755, 18.741], [4.106, 8.319, 19.958], [0.882, 6.937, 19.171], [9.206, 0.618, 23.839], [3.958, 8.632, 22.086], [0.457, 0.652, 21.888], [8.264, 9.742, 15.345], [0.776, 4.977, 14.561], [7.456, 5.911, 21.891], [5.148, 6.705, 16.714], [8.376, 4.934, 16.881], [9.208, 3.06, 23.899], [5.706, 5.87, 23.844], [5.709, 9.639, 20.153], [7.458, 1.915, 23.468], [0.35, 8.821, 19.567], [7.456, 8.633, 22.085], [2.206, 0.616, 23.838], [3.956, 1.911, 23.47], [3.801, 2.95, 19.758], [2.486, 1.782, 15.561], [9.562, 8.561, 17.959], [7.705, 4.45, 13.482], [0.154, 0.538, 12.365], [6.891, 4.035, 18.014], [2.289, 2.017, 20.565], [5.888, 7.193, 19.782], [1.972, 9.611, 16.38], [1.278, 3.012, 13.207], [1.684, 9.166, 13.38], [4.467, 2.928, 16.128], [10.173, 9.247, 16.116], [0.019, 8.33, 11.657], [7.922, 5.941, 15.298], [8.054, 1.199, 16.375], [10.399, 5.289, 17.093], [6.696, 8.045, 15.361], [10.277, 0.919, 16.356], [4.123, 9.269, 18.143], [1.106, 2.931, 18.287], [0.97, 6.789, 13.176], [3.044, 10.377, 14.577]]}, "structure_after_r2SCAN": {"cell_angstrom": [10.5, 10.5, 29.0], "elements": "O O O O O O Si O O O O Si O Si O O O O O O Si Si O O O Si O O Si Si O O Si O O O Si Si O O O Si O Si O Si O O O O O Si Si Si O O Si Si O Si O Si O Si O O O Si O O O Si O Hf Hf O O Hf O Hf Hf O O Hf O O Hf O O O O O Hf Hf Hf O O O O O O Hf O Hf O O O Hf O Hf O Hf Hf Hf O O Hf O O O O O O Hf O O O O O O O O Hf O O O Hf Hf O O Hf Hf O O La O O O O O La O La Lu O O Lu O La O O O Lu Lu", "tags": "01110010100100101010101110010100001011001011010001100111001001001101110112221122112222222111111122212222122211122111112121111222112112212122211111111111111111111111", "positions_angstrom": [[5.513, 0.102, 5.41], [9.684, 0.981, 9.904], [8.042, 8.052, 11.24], [5.978, 7.004, 10.334], [1.048, 9.253, 6.174], [4.401, 6.578, 8.298], [4.285, 3.701, 9.55], [0.268, 1.223, 5.369], [5.838, 1.12, 12.417], [9.171, 1.807, 7.355], [7.974, 6.078, 5.241], [4.796, 2.365, 12.386], [6.774, 4.021, 6.219], [9.333, 6.546, 7.982], [8.149, 0.252, 11.83], [2.059, 8.61, 8.487], [9.626, 6.068, 12.134], [5.366, 3.629, 8.301], [9.469, 6.688, 9.562], [2.837, 3.448, 8.86], [5.098, 7.713, 9.207], [8.251, 4.642, 6.019], [5.446, 3.505, 13.349], [5.999, 9.106, 12.123], [2.332, 5.275, 12.486], [6.03, 10.327, 8.424], [4.247, 4.987, 6.256], [6.366, 0.171, 9.947], [10.263, 1.562, 8.507], [2.561, 8.626, 10.002], [8.074, 7.434, 7.428], [4.642, 2.486, 6.002], [9.298, 1.867, 5.735], [9.106, 3.44, 5.297], [9.253, 2.701, 12.173], [2.879, 0.58, 5.909], [6.586, 0.022, 11.548], [0.441, 5.968, 15.639], [4.71, 0.629, 7.883], [7.489, 8.835, 5.314], [3.448, 1.772, 13.076], [4.408, 0.924, 6.293], [2.325, 7.273, 10.919], [0.895, 9.662, 11.971], [7.22, 0.104, 7.37], [2.605, 5.643, 10.941], [5.75, 8.758, 8.187], [9.016, 5.047, 7.408], [2.831, 7.26, 6.353], [1.56, 2.724, 11.065], [1.909, 9.893, 10.745], [1.318, 0.357, 6.289], [1.547, 7.996, 7.08], [1.45, 3.537, 9.706], [1.948, 6.291, 16.207], [1.367, 5.138, 10.019], [7.268, 7.373, 5.994], [4.265, 6.544, 6.676], [6.521, 6.63, 12.944], [5.257, 3.793, 6.688], [1.049, 0.831, 7.826], [6.564, 7.622, 11.719], [5.643, 7.14, 6.034], [7.098, 10.354, 5.758], [4.72, 2.731, 10.778], [4.142, 8.738, 10.025], [0.276, 7.023, 7.362], [9.37, 1.251, 11.503], [4.024, 5.116, 10.382], [0.217, 3.09, 8.811], [8.124, 0.929, 5.097], [9.375, 7.229, 11.06], [7.357, 6.496, 17.879], [0.162, 1.985, 23.154], [0.163, 7.24, 23.152], [5.415, 3.138, 23.575], [4.204, 8.816, 14.969], [5.279, 5.71, 18.267], [8.916, 8.389, 23.576], [8.914, 9.825, 22.048], [5.259, 0.41, 18.097], [5.516, 1.149, 16.085], [1.908, 8.387, 23.578], [7.162, 7.241, 23.157], [7.162, 0.736, 21.567], [3.662, 0.735, 21.565], [1.913, 4.574, 22.055], [5.413, 8.389, 23.584], [8.913, 5.947, 23.525], [6.566, 9.337, 17.422], [5.352, 4.359, 19.908], [0.302, 0.443, 18.68], [3.316, 7.915, 16.52], [0.167, 2.17, 19.775], [6.939, 2.914, 19.444], [8.776, 9.233, 19.998], [7.166, 3.462, 21.76], [3.663, 5.987, 21.57], [0.166, 5.978, 21.572], [3.407, 1.573, 17.786], [0.164, 3.452, 21.763], [3.662, 7.238, 23.156], [5.41, 0.698, 23.522], [1.912, 9.823, 22.047], [3.646, 4.301, 17.77], [0.163, 8.702, 21.754], [1.915, 5.945, 23.526], [5.414, 4.578, 22.051], [2.007, 9.249, 19.954], [1.627, 5.454, 18.294], [8.902, 3.361, 19.746], [5.412, 9.826, 22.053], [8.916, 4.576, 22.054], [7.285, 8.317, 18.896], [-0.02, 7.358, 14.931], [7.27, 1.387, 18.164], [1.314, 1.273, 17.032], [2.079, 4.577, 19.945], [1.911, 3.134, 23.583], [5.21, 1.848, 19.568], [3.663, 3.461, 21.766], [8.018, 3.299, 15.461], [3.275, 6.787, 18.444], [3.815, 8.354, 19.673], [0.66, 7.0, 18.896], [8.912, 0.695, 23.52], [3.664, 8.709, 21.767], [0.162, 0.728, 21.569], [8.086, 9.752, 15.058], [0.488, 4.97, 14.374], [7.162, 5.988, 21.572], [4.925, 6.671, 16.436], [8.166, 4.918, 16.758], [8.913, 3.137, 23.58], [5.411, 5.947, 23.525], [5.429, 9.681, 19.86], [7.163, 1.992, 23.15], [0.087, 8.883, 19.25], [7.162, 8.709, 21.766], [1.911, 0.693, 23.519], [3.662, 1.988, 23.151], [3.508, 2.977, 19.46], [2.228, 1.925, 15.294], [9.378, 8.628, 17.618], [7.697, 4.45, 13.376], [0.131, 0.53, 12.332], [6.538, 4.033, 17.688], [2.0, 2.065, 20.272], [5.593, 7.237, 19.503], [1.801, 9.698, 16.143], [1.189, 2.986, 13.217], [1.65, 9.13, 13.289], [4.345, 3.012, 15.853], [10.022, 9.317, 15.797], [-0.012, 8.37, 11.522], [7.8, 5.93, 15.183], [7.829, 1.181, 16.094], [10.19, 5.32, 16.918], [6.544, 8.05, 15.182], [10.063, 0.987, 16.05], [3.898, 9.274, 17.85], [0.873, 3.002, 18.001], [0.925, 6.807, 13.048], [2.998, 10.44, 14.441]]}, "run_times": ["melt and quench of 2 cells with the learned potential PET-MAD, 64 runs (164 atoms): 2,017 to 5,329 s each on 4 vCPUs (AMD EPYC, Intel Xeon).", "r²SCAN relaxation, 128 runs (164 atoms): 129 to 757 s each on 16 vCPUs (AMD EPYC, Intel Xeon).", "HSE06 single point, 4 runs (164 atoms): 446 to 732 s each on 16 vCPUs (AMD EPYC, Intel Xeon)."]}